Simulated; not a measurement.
{"material": "amorphous Mg₀.₇Hf₀.₃O₁.₃ on 4H-SiC", "family": "amorphous insulators on GaN and silicon carbide", "design": {"channel": "4H-SiC", "host": "Mg", "guest": "Hf", "share": 0.3, "nitrogen": 0}, "what": "one cell of amorphous Mg₀.₇Hf₀.₃O₁.₃", "formula": "Hf15Mg35O65", "method": "Quenched from the melt with the learned potential PET-MAD, which also gave the vibrations, and relaxed with its cell in r²SCAN (our DFT code). The gap with vibrations is from one snapshot, so its difference from the gap at rest is noisy. A gap is at Γ. It passes over one filled level for every 20 anions, and up to as many empty ones that are spread over fewer than ten atoms. The optical permittivity is from r²SCAN in VASP.", "check_against_measurements": {"summary": "Barriers for holes were compared with 18 photoemission values from three groups, mostly of simple oxides on GaN. A change of insulator within one group's values was 0.63 eV off, against 1.03 eV for predicting no change, but among the metal oxides alone it was hardly better than predicting no change. Barriers for electrons failed the same check (1.6 eV off, no better than no change), and oxynitrides, the interface's own dipole and the other properties are unchecked.", "properties": {"barrier for holes": {"bar": "missed, with an error in a change of 0.63 eV, where 0.5 was allowed and predicting no change gives 1.03", "least_change_taken_as_resolved": "0.65 eV"}}, "failed": {"barrier for electrons": "an error in a change of 1.63 eV, against a bar of 0.50 and 1.60 for predicting no change"}}, "known_limit": "Against 12 measured cases on GaN and SiC, ten of this method's conduction edges were within about 0.8 eV, as often high as low. MgO's was about 3 eV too low, and that of an oxide of Al and Ti 1.5 eV too high. So a change in the barrier for electrons between insulators was no better than predicting none.", "caveats": ["By our own rule, a cell is partly crystallised if its cations' strongest Bragg peak is over half a perfect crystal's. Glassy ones have 0.15 to 0.4 of it, and some lie between.", "The hybrid's gaps of these glasses can miss those of real films by about 2 eV either way. Silica's is 9.9 eV against a measured 8.9 (Afanas'ev and Stesmans, 2000), and MgO's barriers on GaN are 2.3 eV for holes and 0.1 for electrons, against a measured 1.2 and 2.8 (Supardan and colleagues, 2019)."], "quench_ps": 14.4, "partly_crystallised": false, "density_g_cm3": 5.468, "optical_permittivity_zz": 3.293, "gap_ev": {"r2scan": 4.04, "hse06": 5.025, "dielectric_dependent_pbe0": 6.263, "dielectric_dependent_pbe0_with_vibrations": 5.933}, "cations": {"Hf": {"anions_around": 6.2, "median_bond_angstrom": 2.107}, "Mg": {"anions_around": 4.857, "median_bond_angstrom": 2.033}}, "largest_force_left_ev_angstrom": 0.044, "structure_from_learned_potential": {"lattice_angstrom": [[11.151, 0.0, 0.0], [0.0, 11.151, 0.0], [0.0, 0.0, 11.151]], "sites_fractional": [["Hf", 0.8069, 0.2465, 0.1342], ["O", 0.7639, 0.6124, 0.0093], ["O", 0.0075, 0.5638, 0.2661], ["O", 0.4052, 0.0467, 0.7563], ["O", 0.5069, 0.5249, 0.2749], ["O", 0.6803, 0.3814, 0.1789], ["Hf", 0.9298, 0.6497, 0.104], ["Hf", 0.6373, 0.5499, 0.1318], ["O", 0.6179, 0.8879, 0.6609], ["Mg", 0.8316, 0.7962, 0.4636], ["O", 0.6986, 0.8798, 0.9132], ["O", 0.7795, 0.6103, 0.239], ["Mg", 0.3331, 0.6672, 0.4623], ["Mg", 0.1847, 0.7594, 0.6398], ["Mg", 0.6683, 0.0722, 0.3075], ["O", 0.6238, 0.1623, 0.1483], ["O", 0.5085, 0.0038, 0.3167], ["Mg", 0.705, 0.7887, 0.0614], ["Mg", 0.5512, 0.9595, 0.81], ["O", 0.5113, 0.302, 0.6261], ["Mg", 0.4452, 0.5833, 0.9049], ["Hf", 0.3374, 0.4108, 0.2889], ["O", 0.823, 0.7526, 0.7355], ["O", 0.3572, 0.8527, 0.1853], ["Hf", 0.5406, 0.4769, 0.6404], ["Mg", 0.1967, 0.5807, 0.1146], ["O", 0.8768, 0.8238, 0.0667], ["O", 0.8658, 0.1868, 0.6051], ["O", 0.0523, 0.1108, 0.4622], ["O", 0.2711, 0.5911, 0.2978], ["O", 0.3467, 0.6406, 0.0431], ["O", 0.9803, 0.2059, 0.8194], ["Mg", 0.6564, 0.025, 0.0394], ["O", 0.8353, 0.0811, 0.0193], ["Mg", 0.3385, 0.0592, 0.9146], ["Mg", 0.832, 0.5984, 0.6639], ["O", 0.488, 0.6098, 0.5361], ["O", 0.7052, 0.9265, 0.1851], ["O", 0.8595, 0.0074, 0.7605], ["Mg", 0.129, 0.7934, 0.9372], ["Hf", 0.2884, 0.3144, 0.0097], ["O", 0.1683, 0.1381, 0.6854], ["Mg", 0.9137, 0.2178, 0.4227], ["O", 0.1067, 0.4167, 0.6943], ["O", 0.4959, 0.75, 0.8667], ["O", 0.4471, 0.7677, 0.3707], ["Mg", 0.7361, 0.4723, 0.8888], ["Hf", 0.3483, 0.9322, 0.3736], ["O", 0.2074, 0.4235, 0.8943], ["O", 0.9432, 0.8381, 0.3235], ["Hf", 0.8914, 0.9533, 0.1976], ["Mg", 0.5829, 0.8449, 0.2821], ["Mg", 0.1006, 0.7145, 0.3019], ["Mg", 0.6511, 0.745, 0.7784], ["O", 0.3409, 0.0774, 0.4904], ["Hf", 0.0471, 0.5336, 0.8568], ["O", 0.7415, 0.3018, 0.959], ["O", 0.2086, 0.4055, 0.1539], ["Mg", 0.2513, 0.5249, 0.7123], ["Mg", 0.1212, 0.449, 0.5137], ["Hf", 0.0074, 0.0663, 0.6541], ["O", 0.2186, 0.3466, 0.4042], ["Mg", 0.6042, 0.3735, 0.3353], ["O", 0.954, 0.3931, 0.4971], ["O", 0.8731, 0.9536, 0.5318], ["O", 0.6518, 0.1172, 0.4792], ["O", 0.6684, 0.5561, 0.7367], ["O", 0.1051, 0.9127, 0.6165], ["O", 0.18, 0.8618, 0.3516], ["O", 0.8377, 0.1143, 0.275], ["O", 0.6913, 0.472, 0.4503], ["O", 0.8883, 0.635, 0.5025], ["O", 0.2623, 0.9034, 0.9698], ["O", 0.5617, 0.7263, 0.1368], ["O", 0.5655, 0.4797, 0.9816], ["Mg", 0.5666, 0.3029, 0.0353], ["Mg", 0.0326, 0.3931, 0.1793], ["O", 0.17, 0.6617, 0.797], ["Mg", 0.4968, 0.1995, 0.7654], ["Mg", 0.0445, 0.9345, 0.4432], ["Mg", 0.5214, 0.8033, 0.5411], ["O", 0.2794, 0.0767, 0.2596], ["O", 0.4136, 0.5027, 0.7554], ["Mg", 0.2107, 0.1672, 0.4078], ["Mg", 0.2817, 0.0055, 0.6387], ["O", 0.0221, 0.5065, 0.0349], ["O", 0.4923, 0.9853, 0.9858], ["O", 0.3385, 0.8374, 0.5589], ["O", 0.6654, 0.7815, 0.4268], ["O", 0.049, 0.0121, 0.1352], ["O", 0.1994, 0.1697, 0.955], ["O", 0.6502, 0.1139, 0.7707], ["O", 0.4308, 0.2477, 0.9204], ["Hf", 0.0234, 0.1074, 0.9812], ["Mg", 0.4866, 0.1792, 0.4999], ["O", 0.9817, 0.2575, 0.0783], ["O", 0.4118, 0.3109, 0.1442], ["Mg", 0.6029, 0.621, 0.4024], ["O", 0.1031, 0.7323, 0.12], ["Hf", 0.7323, 0.0345, 0.6156], ["O", 0.4606, 0.2841, 0.3621], ["Mg", 0.4435, 0.1492, 0.2285], ["Hf", 0.8758, 0.8573, 0.8656], ["Mg", 0.9378, 0.3395, 0.6683], ["Hf", 0.8648, 0.505, 0.3808], ["O", 0.8896, 0.3436, 0.2776], ["O", 0.205, 0.601, 0.5561], ["O", 0.8911, 0.4756, 0.7808], ["O", 0.9766, 0.6939, 0.9146], ["Hf", 0.4132, 0.8227, 0.0151], ["Mg", 0.4036, 0.6798, 0.2212], ["O", 0.0362, 0.9435, 0.8928], ["Mg", 0.2016, 0.9346, 0.1666], ["Mg", 0.148, 0.2706, 0.7894], ["Mg", 0.7995, 0.1675, 0.8489]]}, "structure_after_r2scan": {"lattice_angstrom": [[11.359, -0.052, 0.203], [-0.052, 11.008, 0.033], [0.203, 0.033, 11.097]], "sites_fractional": [["Hf", 0.8057, 0.2477, 0.1338], ["O", 0.7682, 0.6114, 0.0103], ["O", 0.0055, 0.5653, 0.2661], ["O", 0.4096, 0.0458, 0.7545], ["O", 0.5072, 0.5229, 0.2771], ["O", 0.6817, 0.3801, 0.1832], ["Hf", 0.9306, 0.6499, 0.1041], ["Hf", 0.6392, 0.548, 0.133], ["O", 0.6201, 0.8869, 0.6608], ["Mg", 0.8232, 0.7982, 0.4588], ["O", 0.7012, 0.8796, 0.9159], ["O", 0.7791, 0.6099, 0.2399], ["Mg", 0.3349, 0.6614, 0.4626], ["Mg", 0.1823, 0.7589, 0.6373], ["Mg", 0.6649, 0.0709, 0.3084], ["O", 0.6234, 0.1607, 0.1469], ["O", 0.5051, 0.0039, 0.3186], ["Mg", 0.7085, 0.7872, 0.0644], ["Mg", 0.551, 0.9571, 0.8118], ["O", 0.5123, 0.3018, 0.6212], ["Mg", 0.4543, 0.5826, 0.9043], ["Hf", 0.3373, 0.4071, 0.2864], ["O", 0.825, 0.752, 0.7377], ["O", 0.3532, 0.8494, 0.1858], ["Hf", 0.5458, 0.4775, 0.6381], ["Mg", 0.199, 0.5832, 0.1196], ["O", 0.8774, 0.8244, 0.0661], ["O", 0.8649, 0.1888, 0.6096], ["O", 0.0507, 0.1133, 0.4652], ["O", 0.2738, 0.5864, 0.2977], ["O", 0.351, 0.6362, 0.0438], ["O", 0.9832, 0.207, 0.8181], ["Mg", 0.6565, 0.0229, 0.0378], ["O", 0.8387, 0.0789, 0.0209], ["Mg", 0.3424, 0.0634, 0.9159], ["Mg", 0.8341, 0.5983, 0.6637], ["O", 0.4865, 0.61, 0.5379], ["O", 0.7054, 0.9264, 0.1862], ["O", 0.8588, 0.0074, 0.7602], ["Mg", 0.1277, 0.7985, 0.9347], ["Hf", 0.2906, 0.3185, 0.0056], ["O", 0.1698, 0.1323, 0.6883], ["Mg", 0.9129, 0.2186, 0.4254], ["O", 0.1073, 0.4159, 0.6943], ["O", 0.4995, 0.7534, 0.8654], ["O", 0.4445, 0.7666, 0.3702], ["Mg", 0.7402, 0.474, 0.8883], ["Hf", 0.3437, 0.9297, 0.373], ["O", 0.209, 0.4247, 0.8901], ["O", 0.9407, 0.8389, 0.319], ["Hf", 0.8888, 0.9562, 0.1949], ["Mg", 0.5795, 0.845, 0.2814], ["Mg", 0.0895, 0.7208, 0.3017], ["Mg", 0.6554, 0.7467, 0.7779], ["O", 0.3364, 0.0768, 0.4896], ["Hf", 0.048, 0.534, 0.856], ["O", 0.7442, 0.3014, 0.9586], ["O", 0.2079, 0.4026, 0.1533], ["Mg", 0.2566, 0.5244, 0.7161], ["Mg", 0.1215, 0.4498, 0.5137], ["Hf", 0.0099, 0.0647, 0.6567], ["O", 0.2194, 0.3447, 0.4064], ["Mg", 0.6009, 0.3719, 0.3411], ["O", 0.9543, 0.3974, 0.4982], ["O", 0.8683, 0.9549, 0.5268], ["O", 0.649, 0.1163, 0.4813], ["O", 0.6703, 0.5545, 0.7356], ["O", 0.0938, 0.9067, 0.6149], ["O", 0.1748, 0.8629, 0.3541], ["O", 0.8334, 0.1149, 0.276], ["O", 0.6866, 0.4725, 0.4543], ["O", 0.8842, 0.6391, 0.4996], ["O", 0.2631, 0.9046, 0.969], ["O", 0.5625, 0.7251, 0.1369], ["O", 0.5711, 0.4799, 0.9826], ["Mg", 0.5673, 0.3007, 0.0334], ["Mg", 0.0327, 0.3918, 0.1787], ["O", 0.1718, 0.6642, 0.7971], ["Mg", 0.5022, 0.199, 0.763], ["Mg", 0.0365, 0.9349, 0.4431], ["Mg", 0.5179, 0.8057, 0.5439], ["O", 0.28, 0.0761, 0.2581], ["O", 0.4176, 0.5021, 0.7563], ["Mg", 0.21, 0.1653, 0.4092], ["Mg", 0.286, 0.0055, 0.6427], ["O", 0.0224, 0.5058, 0.0348], ["O", 0.492, 0.9866, 0.988], ["O", 0.3349, 0.8382, 0.5612], ["O", 0.6604, 0.7843, 0.4248], ["O", 0.0488, 0.0126, 0.1339], ["O", 0.2002, 0.1727, 0.9555], ["O", 0.6524, 0.1143, 0.7757], ["O", 0.4324, 0.2468, 0.9183], ["Hf", 0.0251, 0.1099, 0.9798], ["Mg", 0.4829, 0.1747, 0.498], ["O", 0.9786, 0.2593, 0.0767], ["O", 0.4106, 0.3107, 0.1398], ["Mg", 0.601, 0.6218, 0.4008], ["O", 0.1037, 0.7348, 0.1187], ["Hf", 0.7339, 0.038, 0.6159], ["O", 0.4579, 0.2809, 0.3598], ["Mg", 0.4444, 0.1481, 0.2258], ["Hf", 0.8769, 0.8573, 0.8656], ["Mg", 0.9414, 0.3406, 0.6717], ["Hf", 0.8618, 0.505, 0.3817], ["O", 0.8872, 0.3442, 0.2793], ["O", 0.2066, 0.599, 0.5582], ["O", 0.8943, 0.4791, 0.7814], ["O", 0.9786, 0.6956, 0.9137], ["Hf", 0.4095, 0.8226, 0.0145], ["Mg", 0.4063, 0.6762, 0.2208], ["O", 0.0365, 0.9475, 0.8855], ["Mg", 0.1994, 0.9349, 0.1665], ["Mg", 0.1513, 0.2705, 0.7879], ["Mg", 0.8029, 0.1663, 0.8484]]}, "run_times": ["r²SCAN and HSE06 on the channel's crystal in our DFT code (8 atoms): 8 s on 16 vCPUs (Intel Xeon).", "melt, quench and vibrations of the glass with PET-MAD, 6 runs (115 atoms): 2,476 to 5,601 s each on 4 vCPUs (AMD EPYC).", "r²SCAN relaxation of the glass in our DFT code, 6 runs (115 atoms): 113 to 581 s each on 16 vCPUs (AMD EPYC, Intel Xeon).", "levels of the glass in our DFT code, once with HSE06 and twice with dielectric-dependent PBE0, 6 runs (115 atoms): 352 to 670 s each on 16 vCPUs (AMD EPYC, Intel Xeon).", "melt and quench of the insulator on the channel with PET-MAD, 10 runs (288 atoms): 747 to 1,734 s each on 16 vCPUs (AMD EPYC, Intel Xeon).", "r²SCAN relaxation of the stack in our DFT code, 10 runs (384 atoms): 267 to 905 s each on 16 vCPUs (Intel Xeon)."]}